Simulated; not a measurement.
{"formula": "BaZnF6", "space_group": "R-3m", "property": "relaxed structure and formation energy", "method": {"name": "r²SCAN", "program": "dft", "known_error": "On oxides and halides in our tests, it missed measured formation enthalpies by 0.07 eV per atom and volumes by 1% on average. Its competing phases and elements may have used any of our builds. Put on one zero, their energies agreed within 0.13 meV per atom in nine of ten, but about one magnetic run in fifty ended in another state."}, "notes": ["A learned potential took the relaxation's first steps, and DFT finished it. No distortion of lower symmetry was looked for, except any that an order of spins or orbitals brings, so the crystal may be unstable against one.", "The hull is built from a list of measured and predicted phases of these elements, in the same method. Most of those were relaxed by a learned potential and then loosely by DFT, which in a few left the potential's cell as it was.", "The formation energy is relative to bcc Ba, hcp Zn and F₂ molecules.", "Our list of phases has no other structure of this formula, so none was compared.", "Its gap is called direct or indirect in the zone of the magnetic cell, which is 4 times as large as the crystal's primitive cell and folds its bands.", "r²SCAN can choose the wrong magnetic order, or give one to a crystal that really has none."], "caution": "Some of these results are doubtful; see the notes after them.", "values": {"formation_energy_eV_per_atom": -2.514, "energy_above_hull_meV_per_atom": 75, "cohesive_energy_eV_per_atom": 3.61, "band_gap_eV": 0.44, "gap_is_direct": false, "least_direct_gap_eV": 0.53, "density_g_per_cm3": 4.68, "volume_Å3_per_atom": 14.04, "magnetic_order": "antiferromagnetic", "kind_of_order_is_decided_in_this_method": true, "net_moment_μB_per_formula_unit": 0.0, "dimensions_of_bonding": 3, "is_polar": false, "nearest_neighbours_Å": {"Zn–F": 1.87, "Ba–F": 2.8}, "neighbours": {"Ba": "12 F (6 at 2.80 and 6 at 2.82 Å)", "Zn": "6 F at 1.87 Å [ZnF₆ octahedron, angles 87 to 93°]", "F": "1 Zn at 1.87 Å and 2 Ba at 2.80 and 2.82 Å"}, "shortest_distances_of_other_pairs_Å": {"Ba–Zn": 3.53}, "lowest_mixture_of_other_formulas": [{"formula": "Ba2Zn2F9", "space_group": "Pnma", "share_of_atoms": 0.812, "formation_energy_eV_per_atom": -3.174, "structure_is_by_analogy": true}, {"formula": "F2", "space_group": "C2/c", "share_of_atoms": 0.188, "formation_energy_eV_per_atom": -0.048, "structure_is_from": "the Materials Project"}], "energy_above_that_mixture_meV_per_atom": 75}, "structure": {"cell": {"a": 7.42, "c": 7.068}, "sites": [["Ba", "3a", 0, 0, 0], ["Zn", "3b", 0, 0, 0.5], ["F", "18h", 0.1158, 0.8842, 0.661]], "relaxed_in": "r²SCAN", "before_relaxation": {"source": "a calculated one from the Alexandria database", "space_group": "R-3m", "cell": {"a": 7.528, "c": 7.272}, "sites": [["Ba", "3a", 0, 0, 0], ["Zn", "3b", 0, 0, 0.5], ["F", "18h", 0.1171, 0.8829, 0.6662]]}}, "notes_on_the_results": {"notes": ["Through its 12 F, Ba shares faces with 2 Zn, edges with 6 Ba, and corners with 6 Zn. Through its 6 F, Zn shares faces with 2 Ba, and corners with 6 Ba.", "In r²SCAN, a gap as narrow as this crystal's is often half the real one, or less."]}, "run_times": {"relaxation_and_ground_state": ["The learned potential PET-MAD, first guess at the structure, which DFT may not use (8 atoms): 17 s on 4 vCPUs (AMD EPYC).", "r²SCAN single point, 8 runs: from 6 s (8 atoms, 160 k-points, light settings) to 16 s (8 atoms, 432 k-points, spin-polarised) on 4 vCPUs (AMD EPYC), summing to 86 s.", "r²SCAN single point, 6 runs (spin-polarised): from 7 s (16 atoms, 80 k-points, light settings) to 13 s (16 atoms, 216 k-points) on 16 vCPUs (AMD EPYC), summing to 63 s.", "r²SCAN relaxation (8 atoms, 325 k-points, spin-polarised, 5 steps): 10 s on 16 vCPUs (AMD EPYC).", "r²SCAN single point with band energies, 2 runs (32 atoms, 108 k-points, spin-polarised): 20 s (bands at 18 k-points) and 31 s (bands at 50 k-points) on 16 vCPUs (AMD EPYC).", "Together these used 40 vCPU-minutes."]}}